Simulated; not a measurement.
{"formula": "Cs2PdI2Br4", "space_group": "I4/mmm", "property": "electric field gradients and quadrupole couplings", "method": {"name": "r²SCAN+rVV10", "program": "dft", "known_error": "In our tests on 74 crystals, 83 quadrupole couplings of various elements lay typically 10% from the measured ones, and within 25% four times in five, though small ones can be far off."}, "notes": ["The gradients are for atoms at rest. Vzz is the tensor's principal value of largest size. A coupling is the size of eQVzz/h, for the isotope's tabulated quadrupole moment Q (Stone, IAEA, INDC(NDS)-0833, 2021).", "Spin–orbit coupling is left out, which can move the gradients at and beside I. In our tests it moved some heavy elements' by next to nothing, and Bi's in Bi₂Se₃ by over half.", "The remaining notes are on the crystal's structure and ground state.", "With spin–orbit coupling a gap in r²SCAN+rVV10 is usually too narrow, so it needn't be nearer the real one than the gap without."], "caution": "The crystal's structure or ground state is in some doubt; see the notes after the results.", "structure": {"cell": {"a": 8.414, "c": 8.887}, "sites": [["Cs", "4d", 0, 0.5, 0.25], ["Pd", "2a", 0, 0, 0], ["I", "4e", 0, 0, 0.3382], ["Br", "8h", 0.2066, 0.2066, 0]], "relaxed_in": "r²SCAN+rVV10", "starting_structure": "a calculated one from the Materials Project"}, "values": {"sites": {"Cs": {"Vzz_1e21_V_per_m2": 3.42, "asymmetry": 0.0, "isotope": "133Cs", "quadrupole_coupling_size_MHz": 0.283, "highest_NQR_line_MHz": 0.061}, "Pd": {"Vzz_1e21_V_per_m2": null}, "I": {"Vzz_1e21_V_per_m2": 120, "asymmetry": 0.0, "isotope": "127I", "quadrupole_coupling_size_MHz": 1990, "highest_NQR_line_MHz": 597}, "Br": {"Vzz_1e21_V_per_m2": 41.1, "asymmetry": 0.02, "Vzz_axis": "at right angles to c (towards a neighbouring Pd)", "isotope": "79Br", "quadrupole_coupling_size_MHz": 307, "highest_NQR_line_MHz": 154}}}, "ground_state": {"method": "r²SCAN+rVV10", "program": "dft", "energy_above_hull_meV_per_atom": 0, "magnetic_order": "none"}, "notes_on_the_results": {"notes": ["In 10²¹ V/m², Vzz comes out as −4.22 (asymmetry 0.00) at Pd. That isn't given as a value, since it's what is left of large parts that cancel, on which our codes have disagreed.", "Among the atoms of Br, Vzz lies along 2 different directions.", "By Löwdin's projections, Br's p orbital along the axis of Vzz holds 1.56 electrons, and the two across it 1.88 each on average. These counts move charge from anions to cations, so they compare only between sites with like neighbours, and to about 0.03 electron. In our tests such counts followed large changes of a gradient, but not always those of about 10%.", "The remaining notes are on the crystal's structure and ground state.", "The crystal's relaxation began in space group C2/m with 9 atoms in the primitive cell, and ended within 0.03 Å of the higher symmetry of space group I4/mmm.", "In our tests on compounds of Rh, Ir, Pd, Pt or Au with oxygen or a halogen, so narrow a gap in r²SCAN+rVV10 was typically 45 to 65% narrower than HSE06's, which may itself be too wide."]}, "run_times": {"this_property": ["r²SCAN+rVV10 single point with electric field gradients (9 atoms, 5×5×5 k-mesh): 25 s on 4 vCPUs (AMD EPYC).", "r²SCAN+rVV10 single point (9 atoms, 5×5×5 k-mesh): 32 s on 4 vCPUs (AMD EPYC).", "Together these used 3.8 vCPU-minutes."]}}